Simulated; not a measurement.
{"subject": "Diffusion of one O adatom on Nb(110)", "series": ["Adatoms on Nb(110), in which the adatom changes", "O adatoms on metals' bcc (110) faces, in which the substrate's metal changes"], "substrate": "The cell has Nb₆₄ and one adatom, in 11.41 × 11.41 Å at 109°, and is 22.5 Å high. It was cut from the bcc crystal (a = 3.294 Å in r²SCAN+rVV10), with close-packed rows along x, and its lowest 32 atoms are held. The clean slab was relaxed in each semilocal method, also from one random shake, which found nothing lower by over 0.02 eV. No other reconstruction was tried, whatever the real face does.", "method": {"r²SCAN+rVV10": "Plane-wave PAW in the DFT code, with a cutoff of 570 eV (the middle of a smooth one), 3 × 3 k-points centred on Γ, Gaussian smearing of 0.15 eV extrapolated to zero, and a dipole correction. Sites and saddles were run without spin, unless a test of each found a lower magnetic state. Each site and saddle is converged to 0.03 eV/Å on DFT's own forces, and each saddle's DFT curvature along its path is negative or nearly zero, unless a doubt says otherwise. Forces had an SCF tolerance of 1e-6 eV an atom, which is looser than the default. Each energy had the default, and the program's search for lower electronic states.", "PBEsol": "Converged in the same way at its own lattice constant (-0.7%), with a cutoff of 510 eV. Its points began at r²SCAN+rVV10's, and it had no search of its own for other sites or paths.", "RPBE": "Converged in the same way at its own lattice constant (+1.1%), with a cutoff of 510 eV. Its points began at r²SCAN+rVV10's, and it had no search of its own for other sites or paths.", "search": "The learned potential PET-MAD-S v1.6.0 and then PET-OMAD-S v1.0.0, corrected to this case's 12 r²SCAN+rVV10 points, proposed the structures. From 6 unlike places it found 1 site and traced 3 paths between sites. Exchange with the surface's atoms isn't covered. Every energy here is DFT's, but which sites a saddle joins, and the stability of each point in other directions, rest on that corrected potential.", "left_out": "The energies have no zero-point or thermal part, and no spin–orbit coupling. The cell is neutral, and the surface has no defects but those named."}, "known_errors": ["Against 87 measured barriers on flat faces, mostly of metals, r²SCAN+rVV10's median error is 26% (0.08 eV), more often too high than too low, which misses our mark of 20%. Between cases that share an adatom or a substrate and differ by over 0.1 eV, it has the right order in 169 of 186 pairs, with a mean error of 47% of the mean difference. The measurements have errors too, and those of different laboratories sometimes differ severalfold. On the 67 that all three have, the median errors are 25% in r²SCAN+rVV10, 26% in PBEsol and 19% in RPBE.", "Against 26 measured adsorption energies of metal atoms, nearly all on metals, r²SCAN+rVV10's median error is 26% (0.53 eV; always guessing the measured median gives 15%), and it binds too strongly in 21. That misses our mark of 10%.", "A harder search from other starts, begun on another potential, was made for 24 random cases of this sort. It changed none of 31 barriers by over 0.03 eV, and 2 more had a value in only one of the searches. Rearranged structures are only met by chance, and it met one over 0.1 eV below the usual search's lowest in 1 of those cases. In one its lowest site was 1.6 eV (20%) higher.", "In 15 random cases on flat metals, two more layers with a finer k-mesh and more vacuum changed barriers by a mean of 0.01 eV (2% of their mean size) and at most 0.03 eV, and adsorption energies by a mean of 0.04 eV (1% or less of their mean size) and at most 0.14 eV. In 1 case the larger cell gave no barrier. In one more the two cells' lowest sites were unlike structures, 2.8 eV apart.", "In 11 random cases on flat metals, a wider cell changed barriers by a mean of 0.01 eV (3% of their mean size) and at most 0.07 eV, and adsorption energies by a mean of 0.04 eV (1% of their mean size) and at most 0.11 eV. In one more the two cells' lowest sites were unlike structures, 1.1 eV apart."], "meanings": "An adsorption energy is from the clean slab and the free atom, and is negative where the atom binds. A barrier for hopping is the highest saddle on the lowest route that was found from the adatom's lowest site to a copy of it, less that site's energy. A structure counts as rearranged, and not as a site, if an atom of the slab has left its place, or if the adatom lies over 2 Å below where it would touch the slab from above (by covalent radii).", "energies_eV": {"barrier for hopping, in the easiest direction": {"r²SCAN+rVV10": 0.584, "PBEsol": 0.581, "RPBE": 0.469}, "adsorption energy": {"r²SCAN+rVV10": -7.979, "PBEsol": -8.248, "RPBE": -7.375}}, "agreement_between_methods": ["The barrier for hopping spans 0.115 eV among these 3 methods, or 21% of their mean size.", "The adsorption energy spans 0.873 eV among these 3 methods, or 11% of their mean size.", "They agree on the sign of each energy that more than one of them gives."], "rates_per_second": {"about": "At 25, 100, 250 and 400 °C, for crossing one copy of that saddle from the site that its barrier counts from, by transition-state theory with no tunnelling or recrossing. Every method takes r²SCAN+rVV10's prefactors, which treat the adatom alone, on a held slab, as a quantum harmonic oscillator. The prefactors haven't been checked against measurements, and an error of 0.1 eV in a barrier changes a rate 49-fold at 25 °C and 5.6-fold at 400 °C.", "hopping, in the easiest direction": {"prefactor": "6.9e12, 6.9e12, 7.0e12, 7.0e12 (from vibrations of 9.5, 11.7 and 14.1 THz at the site, and 14.4 and 15.6 THz across the saddle)", "r²SCAN+rVV10": "9.2e2, 9.0e4, 1.6e7, 3.0e8", "PBEsol": "1.0e3, 9.8e4, 1.8e7, 3.1e8", "RPBE": "8.1e4, 3.2e6, 2.1e8, 2.1e9", "fastest_over_slowest": "88, 36, 13, 7.3"}}, "routes_in_r²SCAN+rVV10": {"barrier for hopping, in the easiest direction": "Routes of this height span the whole plane. On the corrected potential one of them has 2 moves, of 1.8 and 1.5 Å, and advances by (-2.9, 0.0) Å."}, "sites_and_saddles_in_r²SCAN+rVV10": {"lowest site": {"place": "a threefold site", "nearest_neighbours_A": "2 Nb at 2.02, 1 Nb at 2.09", "height_over_the_clean_slab's_outermost_atom_A": 1.14, "most_displaced_atom_of_the_slab": "Nb, by 0.28 Å", "adatom's_Bader_charge_e": -1.24, "adatom's_Hirshfeld_moment_muB": 0.0, "change_in_the_work_function_eV": -0.06, "atoms_around_the_adatom_A": "O 0.00 0.00 0.00; Nb 1.49 0.86 -1.06; Nb -0.31 -1.70 -1.06; Nb -1.49 1.05 -1.03; Nb 0.60 -0.43 -3.34; Nb 2.64 -1.86 -1.16; Nb -3.20 -1.78 -1.17; Nb 0.62 3.61 -1.17; Nb -2.25 -0.41 -3.33; Nb -0.36 2.26 -3.33"}, "saddle of the hop": {"energy_over_the_lowest_site_eV": 0.584, "place": "a short bridge", "nearest_neighbours_A": "2 Nb at 1.95", "height_over_the_clean_slab's_outermost_atom_A": 1.28, "most_displaced_atom_of_the_slab": "Nb, by 0.18 Å", "adatom's_Bader_charge_e": -1.18, "adatom's_Hirshfeld_moment_muB": 0.0, "change_in_the_work_function_eV": -0.01, "adatom's_rough_share_of_the_motion_along_the_path": 0.85, "atoms_around_the_adatom_A": "O 0.00 0.00 0.00; Nb 0.60 -1.43 -1.18; Nb -0.60 1.43 -1.18; Nb 2.43 1.29 -1.27; Nb -2.43 -1.29 -1.27; Nb 1.43 -0.01 -3.46; Nb -1.43 0.00 -3.46; Nb -3.43 1.42 -1.27; Nb 3.43 -1.42 -1.27"}}, "clean_surface": {"work_function_eV": {"r²SCAN+rVV10": 4.67, "PBEsol": 4.6, "RPBE": 4.35}, "top_layer's_d_band_centre_from_the_Fermi_level_eV": {"r²SCAN+rVV10": {"Nb": 0.98}}}, "free_atom": {"moment_muB": {"r²SCAN+rVV10": 2.0, "PBEsol": 2.0, "RPBE": 2.0}}, "run_times": ["r²SCAN+rVV10 relaxation of a bulk metal in the DFT code (1 atoms): 10 s on 8 vCPUs (AMD EPYC).", "r²SCAN+rVV10 relaxation of a clean slab (64 atoms): 424 s on 16 vCPUs (AMD EPYC).", "search for sites and paths on the learned potential PET-MAD-S v1.6.0 (65 atoms): 77 s on 8 vCPUs (Intel Xeon).", "r²SCAN+rVV10 single points that steer the search in the DFT code, 2 runs (65 atoms): 12 to 16 s each on one H100.", "search for sites and paths on the learned potential PET-OMAD-S v1.0.0, corrected to the DFT points so far, 3 runs (65 atoms): 62 to 145 s each on 8 vCPUs (AMD EPYC, Intel Xeon).", "r²SCAN+rVV10 points that settle a minimum, and its search for lower states, in the DFT code (65 atoms): 78 s on one H100.", "r²SCAN+rVV10 points that settle a saddle, and its search for lower states, in the DFT code (65 atoms): 70 s on one H100.", "r²SCAN+rVV10 single point of a clean slab, with the search for lower states, in the DFT code (64 atoms): 35 s on one H100.", "r²SCAN+rVV10 states of a free atom in the DFT code (1 atoms): 51 s on 8 vCPUs (AMD EPYC).", "r²SCAN+rVV10 single points for the adatom's vibrations in the DFT code, 2 runs (65 atoms): 26 to 28 s each on one H100.", "PBEsol relaxation of a bulk metal in the DFT code (1 atoms): 8 s on 8 vCPUs (AMD EPYC).", "PBEsol relaxation of a clean slab, 2 runs (64 atoms): 22 to 318 s each on 16 vCPUs (AMD EPYC).", "PBEsol single point of a clean slab, with the search for lower states, in the DFT code (64 atoms): 19 s on one H100.", "PBEsol states of a free atom in the DFT code (1 atoms): 16 s on 8 vCPUs (AMD EPYC).", "PBEsol points that settle a minimum, and its search for lower states, in the DFT code (65 atoms): 40 s on one H100.", "PBEsol points that settle a saddle, and its search for lower states, in the DFT code (65 atoms): 47 s on one H100.", "RPBE relaxation of a bulk metal in the DFT code (1 atoms): 8 s on 8 vCPUs (AMD EPYC).", "RPBE relaxation of a clean slab, 2 runs (64 atoms): 37 to 348 s each on 16 vCPUs (AMD EPYC).", "RPBE single point of a clean slab, with the search for lower states, in the DFT code (64 atoms): 21 s on one H100.", "RPBE states of a free atom in the DFT code (1 atoms): 16 s on 8 vCPUs (AMD EPYC).", "RPBE points that settle a minimum, and its search for lower states, in the DFT code (65 atoms): 37 s on one H100.", "RPBE points that settle a saddle, and its search for lower states, in the DFT code (65 atoms): 36 s on one H100."]}